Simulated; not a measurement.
{"title": "the first reaction of Cl• near the Ge–Ge back bond of (*Ge)GeF₃, on Ge(111), with one F on each top Ge atom (after 2 F₂)", "sort": "an etchant's first reaction at a bond", "process": "chemical etching, by neutral molecules or atoms in a vacuum, with no ions, light or solvent", "equation": "the surface + Cl(g) → Cl (on its neighbour Ge37), with the surface's Ge28–Ge37 parted", "notation": "A star marks an atom that is bound to the rest of the solid, a dot a dangling bond, and (g) one molecule or atom in the gas.", "surface": "Ge(111), with one F on each top Ge atom. It was made from the H-ended face, with F in place of each H. The surface had already been through (*Ge)₃GeF + F₂(g) → (*Ge)₂GeF₂ + *GeF. Then came (*Ge)₂GeF₂ + F₂(g) → (*Ge)GeF₃ + *GeF. Each earlier step gave the lowest such product that a search found, whatever its barrier. A freer search of one of those steps ended with another bond broken, and the search for this step didn't start from that form, whatever its energy.", "molecules": ["Cl, chlorine atom"], "method": {"slab": "The slab was cut from the bulk crystal, with 3 bilayers and an H-capped back. The lowest bilayer and its H are held. For this record DFT relaxed all but the 27 held atoms of the slab's 76 (Ge₅₄H₉F₁₃), in a periodic cell of 12.00 by 12.00 Å at 120° (1.25 nm²) that is 27.5 Å high.", "dft": "Plane-wave PAW DFT, with a cutoff of 570 eV (around which the plane waves fade out), a 2×2 mesh of k-points shifted from Γ by 0.5 and 0.5 of a step, Gaussian smearing of 0.01 eV and a dipole correction. Each gas is one molecule in a box, at the same cutoff. Structures were converged on r²SCAN+rVV10's own forces, to 0.03 eV/Å unless a doubt says otherwise, by our optimiser, in which a learned potential only chooses the next point. Each energy is then a single point with a search for lower electronic states, magnetic ones included. The values in HSE06-D3(BJ), rev-vdW-DF2 and RPBE are such single points on r²SCAN+rVV10's structures, and not those methods' own minima or saddles. RPBE has no dispersion term, so can put a state that dispersion binds, as it does a large adsorbed molecule, far too high.", "search": "Paths were searched with the potential PET-MAD (PET-MAD-S 1.6, learned from r²SCAN without spin), with D3(BJ) added. From 2 choices of reacting atoms it relaxed 137 poses with the bonds half made, tried to climb from 19 of them to saddles, and drove the bonds from 10 other starts, and found 8 paths, repeats included. The choices were of these sorts: at the reacting atom; at its neighbour. 4 of the lowest paths were then tried in DFT. The record gives one that runs downhill from the gas if there is one, and otherwise the lowest, preferring those without side reactions. Each saddle has a negative curvature in DFT, and was followed down on both sides. A lower path, or another reaction altogether, may exist. Any barrier between the gas and the path's start wasn't searched for in DFT. Beside those counts, a second search from 32 new starts, with another learned potential, offered DFT two further paths. The path that is given came from it. Paths that begin after some other reaction were refused. That was so for 5 of the first search's tries, so another reaction may come first.", "zero_point_terms": "They are harmonic, from the vibrations of 6 atoms at and around the reacting bonds, with all the others held.", "warnings": "The optimiser's points go through the program's interface for dynamics, which can warn of a trajectory's energy whenever the search jumps to an unrelated structure. A real change of electronic state at a given structure shows against its single point, and is then listed as a doubt."}, "known_errors": ["For five abstractions of H from silanes and germane by H or Br atoms in the gas, whose measured activation energies are 0.03 to 0.22 eV, r²SCAN+rVV10 and HSE06-D3(BJ) gave no barrier, and CCSD(T) on r²SCAN+rVV10's paths was 67% too low, so all missed our mark. The highest step of one atom's removal didn't predict the measured activation energies of eight whole etches of Si and SiO₂, and missed our mark. Three of those, all by halogens or their atoms, had a stage for which no path to a stable product was found, and the other five were off by 0.8 eV on average (about 80%).", "In a random 44 steps with a whole barrier, a harder search from another seed moved that by a mean 0.04 eV (3%), and lowered no highest saddle by over 0.05 eV, but in two it found only a barrier 0.3 or 0.5 eV (5 or 48%) higher. Of eight with a partial or stray path, it lowered one by 1.05 eV (75% of those barriers' mean). Of 11 with no barrier, it gave a saddle in one. ", "Energies are electronic ones, extrapolated to no smearing, with no zero-point, thermal or entropy terms and no spin–orbit coupling. They hold for this slab and coverage, and the slab's size wasn't varied for this case.", "A surface that earlier steps prepared may not be in its lowest form. ", "Only this bond was searched, so the etchant may react more easily at another. "], "doubts": ["Semilocal DFT spreads an unpaired electron too widely, which usually lowers a radical's barriers, and can remove them.", "Spin–orbit coupling is left out. It lowers a free halogen atom more than a bound one, so energies from the gas are too low, slightly for Cl and most for I.", "In the surface before the step F76 lies 2.4 Å under Ge46, where it may not get directly from the gas.", "Some of these results are doubtful; see the notes after them."], "reacting_bonds": {"mechanism_searched": "A search for the cleavage of just this bond found no path from the whole etchant and surface. So this one asked only for the radical's binding to either of its atoms, and the equation tells what followed.", "how_the_search_began": "at its neighbour", "bonds_to_form": ["Ge37–Cl77"]}, "outcome": "One saddle was found on the path. The etchant first binds elsewhere (Ge52–Cl77), so the path starts from there.", "values": [{"quantity": "barrier, from where the etchant first binds", "definition": "The energy of the saddle less that of the path's start.", "eV": {"r²SCAN+rVV10": 0.31, "HSE06-D3(BJ)": 0.3, "rev-vdW-DF2": 0.12, "RPBE": -0.1}, "agreement": "The slab's 3 methods with dispersion span 0.19 eV, or 61% of r²SCAN+rVV10's value. RPBE, without dispersion, has the opposite sign to r²SCAN+rVV10.", "zero_point_term_to_add_eV": {"r²SCAN+rVV10": -0.01}}, {"quantity": "saddle's energy from the gas", "definition": "The energy of the saddle less that of the reactants apart. It's negative where the saddle lies below the gas's level.", "eV": {"r²SCAN+rVV10": -1.39, "HSE06-D3(BJ)": -1.04, "rev-vdW-DF2": -1.78, "RPBE": -1.36}, "agreement": "The slab's 3 methods with dispersion agree on the sign, and span 0.74 eV, or 53% of r²SCAN+rVV10's value. RPBE, without dispersion, has the same sign as r²SCAN+rVV10.", "zero_point_term_to_add_eV": {"r²SCAN+rVV10": 0.01}}, {"quantity": "reverse barrier, for a part of the step", "definition": "The energy of the saddle less that of the path's end.", "eV": {"r²SCAN+rVV10": 0.62, "HSE06-D3(BJ)": 0.65, "rev-vdW-DF2": 0.66, "RPBE": 0.97}, "agreement": "The slab's 3 methods with dispersion span 0.04 eV, or 6% of r²SCAN+rVV10's value.", "zero_point_term_to_add_eV": {"r²SCAN+rVV10": -0.01}}, {"quantity": "largest rise", "definition": "Each method's own largest rise from one state to a later one, between the reactants and the products, among the states that it calculated. In r²SCAN+rVV10 it's from the path's start to the saddle.", "eV": {"r²SCAN+rVV10": 0.31, "HSE06-D3(BJ)": 0.3, "rev-vdW-DF2": 0.12, "RPBE": 0.0}, "agreement": "The slab's 3 methods with dispersion span 0.19 eV, or 61% of r²SCAN+rVV10's value.", "zero_point_term_to_add_eV": {"r²SCAN+rVV10": -0.01}}, {"quantity": "reaction energy", "definition": "The energy of the path's end less that of the reactants apart. It's negative where the step releases energy. The product is the minimum in which this path ends, and may not be the lowest.", "eV": {"r²SCAN+rVV10": -2.01, "HSE06-D3(BJ)": -1.68, "rev-vdW-DF2": -2.44, "RPBE": -2.33}, "agreement": "The slab's 3 methods with dispersion agree on the sign, and span 0.76 eV, or 38% of r²SCAN+rVV10's value. RPBE, without dispersion, has the same sign as r²SCAN+rVV10.", "zero_point_term_to_add_eV": {"r²SCAN+rVV10": 0.02}}], "states": {"about": "All of these are r²SCAN+rVV10's, unless a key names another method. An atom's number is its place in the cell, and a bonded neighbour is any atom within about 1.3 times the sum of the covalent radii, which at a saddle can be a mere contact. Energies count from the surface before the step, with any arriving gas far away. An imaginary wavenumber is from DFT's curvature along a direction that the optimiser's model gave, so its size is a lower limit. Bader's charges are left out where their basins were doubtful, and on a slab with covalent bonds between like atoms, where their signs can mislead. Löwdin's are on another scale, and are too positive by the electrons that their orbitals miss, as their mean shows. Atoms' moments are Hirshfeld's. A slab's gap and edges are those of the whole thin slab at its k-points, surface states and underside included, so they aren't the material's own. Those points omit Γ, so they can overstate even the slab's gap, and serve only to compare states. The dipole is the whole cell's, and is positive where its positive end is on top.", "in_order": [{"state": "the surface before the step", "is": "a minimum", "bonded_neighbours_Å": {"Ge37": "Ge47 2.42, Ge52 2.43, Ge46 2.46, Ge28 2.54"}, "loewdin_charges_e": {"Ge37": -0.01, "mean of all atoms": 0.03}, "gap_eV": {"r²SCAN+rVV10": 1.49, "HSE06-D3(BJ)": 1.86}, "band_edges_from_the_vacuum_eV": {"r²SCAN+rVV10": {"highest_filled": -7.62, "lowest_empty": -6.13}, "HSE06-D3(BJ)": {"highest_filled": -7.94, "lowest_empty": -6.08}}, "dipole_e_Å": -2.01}, {"state": "the arriving gas", "is": "an atom of Cl", "bonded_neighbours_Å": {"Cl77": "none"}, "loewdin_charges_e": {"Cl77": 0.01, "mean of all atoms": 0.01}, "moments_muB": {"molecule": 1.0, "Cl77": 1.0}}, {"state": "the path's start", "is": "a minimum", "energy_eV": -1.69, "lengths_Å": {"Ge37–Cl77": 3.18}, "bonded_neighbours_Å": {"Ge37": "Ge47 2.45, Ge46 2.53, Ge28 2.59, Ge52 2.79", "Cl77": "Ge52 2.16"}, "loewdin_charges_e": {"Ge37": 0.05, "Cl77": -0.12, "mean of all atoms": 0.03}, "gap_eV": {"r²SCAN+rVV10": 0.0, "HSE06-D3(BJ)": 0.0}, "dipole_e_Å": -1.97, "other_bonds_since_the_reactants": "Ge52–Cl77 formed"}, {"state": "the saddle", "is": "a saddle", "energy_eV": -1.39, "lengths_Å": {"Ge37–Cl77": 2.48}, "imaginary_wavenumber_per_cm": 80, "bonded_neighbours_Å": {"Ge37": "Ge47 2.44, Ge46 2.47, Ge52 2.54, Cl77 2.48", "Cl77": "Ge52 2.47, Ge37 2.48"}, "loewdin_charges_e": {"Ge37": 0.14, "Cl77": -0.16, "mean of all atoms": 0.03}, "gap_eV": {"r²SCAN+rVV10": 0.0, "HSE06-D3(BJ)": 0.0}, "dipole_e_Å": -1.96, "other_bonds_since_the_reactants": "Ge52–Cl77 formed, and Ge28–Ge37 parted"}, {"state": "the path's end", "is": "a minimum", "energy_eV": -2.01, "lengths_Å": {"Ge37–Cl77": 2.15}, "bonded_neighbours_Å": {"Ge37": "Cl77 2.15, Ge46 2.46, Ge47 2.47, Ge52 2.51", "Cl77": "Ge37 2.15"}, "loewdin_charges_e": {"Ge37": 0.26, "Cl77": -0.14, "mean of all atoms": 0.03}, "gap_eV": {"r²SCAN+rVV10": 0.0, "HSE06-D3(BJ)": 0.0}, "dipole_e_Å": -1.89, "other_bonds_since_the_reactants": "Ge28–Ge37 parted"}]}, "structures": {"about": "Positions in Å of the reacting groups and the atoms that hold them, with the vacuum along +z. The minima and saddles are r²SCAN+rVV10's. The slab is periodic in its plane, so two bonded atoms may be printed a cell apart.", "the path's start": "Ge28 2.04 8.04 11.79; Ge37 1.78 8.02 14.36; Ge46 3.27 7.35 16.29; Ge47 1.93 10.42 14.87; Ge52 -0.60 6.87 15.25; Cl77 0.16 7.71 17.09", "the saddle": "Ge28 2.01 8.07 12.01; Ge37 1.84 8.08 15.12; Ge46 3.50 7.21 16.73; Ge47 2.09 10.50 15.00; Ge52 -0.40 6.89 15.17; Cl77 0.24 8.44 16.98", "the path's end": "Ge28 1.97 8.08 12.08; Ge37 1.65 8.34 16.07; Ge46 3.57 7.17 17.05; Ge47 2.12 10.55 15.08; Ge52 -0.18 6.93 15.08; Cl77 0.61 8.95 17.85"}, "notes_on_the_results": {"doubts": ["By the path's end, Ge28–Ge37 parted too. The search didn't ask for that, and the energies include it.", "One of the potential's lowest adsorbed complexes reacted as DFT relaxed it, by this step or another, so there may be a way with no barrier.", "In the path's start, the saddle and the path's end the total moment doesn't fit the number of electrons, since levels are partly filled over the k-points. That is no true spin state of one reacting site."]}, "run_times": ["r²SCAN+rVV10 relaxation, with the learned potential PET-MAD choosing the steps, 14 runs (72 to 77 atoms): 61 to 3,544 s each on 16 vCPUs (AMD EPYC, Intel Xeon, Intel Xeon 6975P-C).", "r²SCAN+rVV10 single point, with a search for lower electronic states, 17 runs (72 to 77 atoms): 125 to 475 s each on 16 vCPUs (AMD EPYC, AMD EPYC 9755, Intel Xeon, Intel Xeon 6975P-C).", "search for the lowest product with the learned potential PET-MAD and D3(BJ), 4 runs (74 to 77 atoms): 140 to 456 s each on 16 vCPUs (AMD EPYC, Intel Xeon).", "r²SCAN+rVV10 relaxation of a molecule in the DFT code, with the learned potential PET-MAD choosing the steps, 4 runs (1 to 5 atoms): 16 to 77 s each on 8 vCPUs (AMD EPYC, Intel Xeon).", "r²SCAN+rVV10 single point of a molecule in the DFT code, with a search for lower electronic states, 4 runs (1 to 5 atoms): 18 to 131 s each on 8 vCPUs (AMD EPYC, AMD EPYC 9755).", "relaxations with the learned potential PET-MAD and D3(BJ) (76 atoms): 165 s on 8 vCPUs (AMD EPYC).", "search for the step's paths with the learned potential PET-MAD and D3(BJ), 2 runs (77 atoms): 746 to 2,588 s each on 16 vCPUs (AMD EPYC, Intel Xeon).", "starts for a second search with the learned potential PET-MAD and D3(BJ), 2 runs (77 atoms): 132 to 162 s each on 8 vCPUs (AMD EPYC, Intel Xeon).", "searches for saddles and their ends with a learned potential, and not DFT, 2 runs (77 atoms): 47 to 76 s each on one shared H100.", "single points on a second search's paths with the learned potential PET-MAD and D3(BJ), 2 runs (77 atoms): 42 to 52 s each on 4 vCPUs (AMD EPYC, Intel Xeon).", "r²SCAN+rVV10 search for saddles and their ends in the DFT code, with the learned potential PET-MAD choosing the steps, 2 runs (77 atoms): 7,242 to 12,214 s each on 16 vCPUs (Intel Xeon, Intel Xeon 6975P-C).", "first guesses at the step's saddles with the learned potential PET-MAD and D3(BJ) (77 atoms): 265 s on 16 vCPUs (AMD EPYC).", "relaxations with a learned potential, and not DFT (72 atoms): 4 s on one shared H100.", "checks of the proposed structures with the learned potential PET-MAD and D3(BJ) (77 atoms): 53 s on 8 vCPUs (AMD EPYC).", "rev-vdW-DF2 single point of a molecule in the DFT code, with a search for lower electronic states, 2 runs (1 to 5 atoms): 25 to 84 s each on 8 vCPUs (AMD EPYC).", "RPBE single point of a molecule in the DFT code, with a search for lower electronic states, 2 runs (1 to 5 atoms): 17 to 26 s each on 8 vCPUs (AMD EPYC).", "HSE06-D3(BJ) single point of a molecule in the DFT code, with a search for lower electronic states, 2 runs (1 to 5 atoms): 32 to 34 s each on 8 vCPUs (AMD EPYC).", "rev-vdW-DF2 single point, with a search for lower electronic states, 3 runs (72 to 76 atoms): 93 to 200 s each on 16 vCPUs (AMD EPYC, Intel Xeon).", "RPBE single point, with a search for lower electronic states, 3 runs (72 to 76 atoms): 112 to 232 s each on 16 vCPUs (AMD EPYC, AMD EPYC 9755, Intel Xeon).", "HSE06-D3(BJ) single point, with a search for lower electronic states, 2 runs (72 to 76 atoms): 24 to 28 s each on one H100.", "r²SCAN+rVV10 force constants by finite differences in the DFT code, 6 runs (72 to 77 atoms): 503 to 2,439 s each on 16 vCPUs (AMD EPYC, AMD EPYC 9755, Intel Xeon, Intel Xeon 6975P-C).", "r²SCAN+rVV10 force constants by finite differences in the DFT code, 2 runs (1 to 5 atoms): 99 to 103 s each on 8 vCPUs (AMD EPYC).", "HSE06-D3(BJ) single point, with a search for lower electronic states (76 atoms): 1,566 s on 16 vCPUs (Intel Xeon).", "rev-vdW-DF2 single points on 3 structures in the DFT code, with a search for lower electronic states (77 atoms): 666 s on 16 vCPUs (AMD EPYC 9755).", "RPBE single points on 3 structures in the DFT code, with a search for lower electronic states (77 atoms): 672 s on 16 vCPUs (AMD EPYC 9755).", "HSE06-D3(BJ) single points on 3 structures in the DFT code, with a search for lower electronic states (77 atoms): 83 s on one H100.", "search for open lines to the bond with the learned potential PET-MAD and D3(BJ) (77 atoms): 993 s on 16 vCPUs (AMD EPYC).", "r²SCAN+rVV10 search for a direct attack in the DFT code, with the learned potential PET-MAD choosing the steps, 5 runs (77 atoms): 3,991 to 17,074 s each on 16 vCPUs (Intel Xeon 6975P-C)."]}